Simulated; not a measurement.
{"formula": "PtAlTaO6", "space_group": "P4_2nm", "property": "effective masses", "method": {"name": "r²SCAN without spin–orbit coupling or phonons, as the bare bands' conductivity masses, averaged over each edge's carriers at 300 K", "program": "The DFT code and BoltzTraP2 26.3.1", "known_error": "We have no test on the edges of a gap that may lie between d levels, whose masses depend strongly on the functional."}, "notes": ["A carrier's mass is the harmonic mean over directions.", "The distance to the next band is the least at one k-point, among the states within 0.1 eV of the edge.", "Spin–orbit coupling on its heavy atoms can change the masses markedly.", "Coordinates of k are in the reciprocal axes of the conventional cell.", "The remaining notes are on the crystal's structure and ground state.", "In our tests on compounds of Rh, Ir, Pd, Pt or Au with oxygen or a halogen, the gap in r²SCAN was typically 30 to 50% narrower than HSE06's, which may itself be too wide."], "caution": "Some of these results are doubtful; see the notes after them.", "values": {"electron_mass_mₑ": 0.59, "electron_masses_by_direction_mₑ": {"in the ab plane": 0.5, "along c": 0.97}, "electron_density_of_states_mass_mₑ": 0.59, "effective_density_of_conduction_states_at_300_K_per_cm3": 1.1e+19, "conduction_bottom_at": "Γ", "distance_to_the_next_conduction_band_eV": 0.64, "hole_mass_mₑ": 2.9, "hole_masses_by_direction_mₑ": {"in the ab plane": 2.0, "along c": 22}, "hole_density_of_states_mass_mₑ": 6.8, "effective_density_of_valence_states_at_300_K_per_cm3": 4.5e+20, "valence_top_at": "near k = (0.5, 0.5, 0.11)", "distance_to_the_next_valence_band_eV": 0.0}, "structure": {"cell": {"a": 4.58, "c": 9.005}, "sites": [["Pt", "2a", 0, 0, 0], ["Al", "2a", 0, 0, 0.334], ["Ta", "2a", 0, 0, 0.6698], ["O", "4c", 0.1902, 0.1902, 0.4968], ["O", "4c", 0.1906, 0.1906, 0.1745], ["O", "4c", 0.2064, 0.2064, 0.8287]], "relaxed_in": "r²SCAN", "starting_structure": "a calculated one from the Alexandria database"}, "ground_state": {"method": "r²SCAN", "program": "dft", "energy_above_hull_meV_per_atom": 28, "magnetic_order": "none"}, "notes_on_the_results": {"notes": ["The gap of these bands, 1.48 eV, is well under HSE06's with spin–orbit coupling, 2.83, so their edges may be other states than the real ones, or have other shapes."]}, "run_times": {"this_property": ["r²SCAN single point with band energies, 2 runs (18 atoms, 75 k-points): 12 s (bands at 1 k-point) and 20 s (bands at 40 k-points) on 4 vCPUs (AMD EPYC).", "r²SCAN single point with band energies, 5 runs (18 atoms, 75 k-points): from 10 s (bands at 63 k-points) to 26 s (bands at 320 k-points) on 16 vCPUs (AMD EPYC), summing to 91 s.", "BoltzTraP2, band interpolation and Boltzmann transport (18 atoms, 5 bands, 487 irreducible k-points): 13 s on 4 vCPUs (AMD EPYC).", "Together these used 27 vCPU-minutes."]}}